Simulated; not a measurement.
{"formula": "ReB4", "space_group": "P6_3/mmc", "property": "relaxed structure and ground state", "method": {"name": "revPBE", "program": "dft", "in_general": "The crystal is relaxed with density functional theory in a plane-wave PAW code, using revPBE, a GGA functional, with spin. DFT starts from a learned potential's guess (PET-MAD or PET-OMat) where that lies near the starting structure, and from the starting structure too where the guess goes far. A few collinear magnetic orders are tried wherever a moment survives, and the relaxation keeps the starting symmetry unless such an order lowers it. All this is at 0 K, for perfectly ordered crystals, without zero-point energy, spin–orbit coupling, a Hubbard U or long-range dispersion forces."}, "structure": {"cell": {"a": 2.947, "c": 10.857}, "sites": [["Re", "2c", "1/3", "2/3", 0.25], ["B", "4f", "1/3", "2/3", 0.042], ["B", "4f", "1/3", "2/3", 0.6153]], "relaxed_in": "revPBE", "starting_structure": "a guess, made by putting its elements into the structure of WB4 from the Open Quantum Materials Database", "before_relaxation": {"space_group": "P6_3/mmc", "cell": {"a": 2.951, "c": 10.999}, "sites": [["Re", "2c", "1/3", "2/3", 0.25], ["B", "4f", "1/3", "2/3", 0.0454], ["B", "4f", "1/3", "2/3", 0.6109]]}}, "values": {"volume_Å3_per_atom": 8.17, "density_g_per_cm3": 9.33, "formation_energy_eV_per_atom": -0.184, "band_gap_eV": 0.0, "magnetic_order": "none"}, "notes_on_the_results": {"notes": ["Relaxed ReB₄: space group P6_3/mmc, 10 atoms in the primitive cell, 8.17 Å³ per atom, 9.33 g/cm³", "Neighbours: Re has 8 B (6 at 2.24 and 2 at 2.26 Å) and 6 Re at 2.95 Å. B1 has 7 B (1 at 1.71, 3 at 1.88 and 3 at 1.93 Å) and 1 Re at 2.26 Å. B2 has 4 B (1 at 1.71 and 3 at 1.88 Å) and 3 Re at 2.24 Å.", "Formation energy: −0.184 eV per atom, from hcp Re (space group P6_3/mmc) and α-rhombohedral B (space group R-3m).", "Magnetism: no moments survive from a start with parallel spins.", "Band gap (revPBE): none, so it is a metal. The density of states at the Fermi level, averaged over about 0.1 eV, is 0.20 per eV per atom."]}, "run_times": {"this_calculation": ["The learned potential PET-MAD, first guess at the structure, which DFT may not use (10 atoms): 10 s on 4 vCPUs (AMD EPYC).", "revPBE single point, 4 runs (10 atoms): from 3 s (576 k-points, light settings) to 6 s (1,445 k-points) on 4 vCPUs (AMD EPYC), summing to 17 s.", "revPBE relaxation (10 atoms, 676 k-points, 6 steps): 7 s on 4 vCPUs (AMD EPYC).", "revPBE relaxation (10 atoms, 1,445 k-points, 5 steps): 4 s on 16 vCPUs (AMD EPYC).", "revPBE single point with band energies (10 atoms, 676 k-points, bands at 216 k-points): 6 s on 4 vCPUs (AMD EPYC).", "Together these used 3.7 vCPU-minutes."]}}